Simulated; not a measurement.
{"formula": "YRh3Ga2", "space_group": "P6/mmm", "property": "plasma frequency and Fermi velocity", "method": {"name": "r²SCAN", "program": "The DFT code and BoltzTraP2 26.3.1", "known_error": "In our tests on 28 metals, its plasma frequencies missed the measured ones by 13% in the median and were mostly too high, most of all in the magnets Fe and FeSn, at 1.7 and 2.6 times the measured."}, "notes": ["BoltzTraP2 interpolated the bands from 429 irreducible k-points. The sums over the Fermi surface are at 300 K, without spin–orbit coupling. The plasma frequency is Drude's, unscreened. All electrons are taken to have one mean free path λ, which isn't calculated. Correlations that make electrons heavier are left out."], "structure": {"cell": {"a": 5.561, "c": 3.772}, "sites": [["Y", "1a", 0, 0, 0], ["Rh", "3g", 0.5, 0, 0.5], ["Ga", "2c", "1/3", "2/3", 0]], "relaxed_in": "r²SCAN", "starting_structure": "a calculated one from the Alexandria database"}, "values": {"plasma_frequency_eV": 4.97, "rms_fermi_velocity_1e5_m_per_s": 5.74, "resistivity_times_mean_free_path_1e-16_ohm_m2": 13.1, "lowest_plasma_frequency_eV": 2.8, "highest_plasma_frequency_eV": 7.65, "resistivity_times_mean_free_path_along_best_axis_1e-16_ohm_m2": 6.29, "resistivity_times_mean_free_path_along_worst_axis_1e-16_ohm_m2": 28.6}, "ground_state": {"method": "r²SCAN", "program": "dft", "energy_above_hull_meV_per_atom": 16, "magnetic_order": "none"}, "notes_on_the_results": {"notes": ["The plasma frequency is 2.80 eV in the ab plane and 7.65 along c, with a root mean square of 4.97. On their own k-mesh, these sums have 0.48 states per eV and atom at the Fermi level.", "The resistivity times λ is 28.6 × 10⁻¹⁶ Ω m² in the ab plane and 6.29 along c, with a harmonic mean of 13.1."]}, "run_times": {"this_property": ["r²SCAN single point with band energies, 4 runs (6 atoms, 539 k-points): from 9 s (bands at 84 k-points) to 23 s (bands at 320 k-points) on 4 vCPUs (AMD EPYC), summing to 62 s.", "r²SCAN single point with band energies (6 atoms, 539 k-points, bands at 429 k-points): 10 s on 16 vCPUs (AMD EPYC).", "BoltzTraP2, band interpolation and Boltzmann transport, 3 runs (6 atoms, 5 bands): from 4 s (84 irreducible k-points) to 6 s (429 irreducible k-points) on 4 vCPUs (Intel Xeon), summing to 16 s.", "Together these used 7.9 vCPU-minutes."]}}